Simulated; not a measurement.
{"formula": "Zr2RuB6", "space_group": "Pbam", "property": "Mössbauer parameters", "of": {"nucleus": "99Ru"}, "method": {"name": "r²SCAN", "program": "dft", "known_error": "In our tests its isomer shifts missed 11 measured ones by 0.06 mm/s on average, of a range of 1.9."}, "notes": ["The parameters are for atoms at rest. Velocities are for the γ ray of 89.4 keV. The coupling is eQVzz, for the excited level's tabulated quadrupole moment Q of +231 mb (Stone, IAEA, INDC(NDS)-0833, 2021).", "The isomer shift is against Ru metal, from the density at the nucleus by a straight line that is fitted to the measured shifts of 11 sites. Four of those are complex ions, which we calculated in salts of our own choice. We haven't compared this nucleus's calculated couplings with measured ones."], "values": {"sites": {"Ru": {"isomer_shift_mm_per_s": -0.27, "quadrupole_coupling_mm_per_s": -0.22, "Vzz_1e21_V_per_m2": -2.86, "asymmetry": 0.09, "Vzz_axis": "at 49° to its shortest bond (to B)"}}}, "structure": {"cell": {"a": 8.98, "b": 11.247, "c": 3.47}, "sites": [["Zr", "4g", 0.0557, 0.128, 0], ["Zr", "4g", 0.1767, 0.4129, 0], ["Ru", "4g", 0.1421, 0.6793, 0], ["B", "4h", 0.0203, 0.2886, 0.5], ["B", "4h", 0.0523, 0.5642, 0.5], ["B", "4h", 0.1071, 0.9709, 0.5], ["B", "4h", 0.1328, 0.8172, 0.5], ["B", "4h", 0.2031, 0.2379, 0.5], ["B", "4h", 0.2491, 0.0783, 0.5]], "relaxed_in": "r²SCAN", "starting_structure": "a calculated one from the Open Quantum Materials Database"}, "ground_state": {"method": "r²SCAN", "program": "dft", "energy_above_hull_meV_per_atom": 12, "magnetic_order": "none"}, "notes_on_the_results": {"notes": ["By Löwdin's projections, Ru's d orbitals hold 7.12 electrons, and dxy + dx²−y² − (dxz + dyz)/2 − dz² is −0.08, with z along the axis of Vzz. These counts move charge from anions to cations, so they compare only between sites with like neighbours, and to about 0.03 electron. A positive imbalance makes Vzz more positive, but uneven p orbitals, which aren't counted, often outweigh it."]}, "run_times": {"this_property": ["r²SCAN single point with electric field gradients, 2 runs (36 atoms): 11 s (162 k-points) and 28 s (320 k-points) on 16 vCPUs.", "r²SCAN single point (36 atoms, 240 k-points): 19 s on 16 vCPUs (AMD EPYC).", "Together these used 15 vCPU-minutes."]}}